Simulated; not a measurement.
{"formula": "La12Pd5Sn", "space_group": "Immm", "property": "Bader charges", "method": {"name": "r²SCAN, with Bader's analysis of the density", "program": "our DFT code", "known_error": "In our tests on over 100 crystals, our DFT code's and VASP's mean charges of an element differed by 0.01 e in the median, and by about 0.3 e at most, in perchlorates, where our DFT code's match a calculation with all the electrons."}, "notes": ["Sites are numbered by element in the order of the structure's list, and are given only where an element's atoms differ by 0.05 e or more.", "A Bader charge is not an oxidation state: in a salt it's usually smaller, and in an alloy it also counts how the atoms share the space.", "Our own script averages the atoms' charges, and gives any maximum of the density on a bond between two like atoms of a non-metal or metalloid to those atoms.", "Electrons between the atoms, as in an electride, count as an atom's unless the density has a maximum there.", "The values leave out spin–orbit coupling."], "structure": {"cell": {"a": 9.894, "b": 10.37, "c": 10.841}, "sites": [["La", "8l", 0, 0.186, 0.2112], ["La", "8m", 0.3031, 0, 0.3266], ["La", "8n", 0.297, 0.1792, 0], ["Pd", "2a", 0, 0, 0], ["Pd", "4g", 0, 0.358, 0], ["Pd", "4j", 0.5, 0, 0.1325], ["Sn", "2c", 0.5, 0.5, 0]], "relaxed_in": "r²SCAN", "starting_structure": "a calculated one from the Alexandria database"}, "values": {"mean_charges_e": {"La": 0.89, "Pd": -1.73, "Sn": -2.02}, "charges_of_unlike_sites_e": {"La1": 0.71, "La2": 0.96, "La3": 1.0, "Pd1": -1.95, "Pd2": -1.62, "Pd3": -1.72}, "mean_basin_volumes_Å3": {"La": 29.8, "Pd": 30.0, "Sn": 48.0}}, "ground_state": {"method": "r²SCAN", "program": "our DFT code", "energy_above_hull_meV_per_atom": 32, "magnetic_order": "none"}, "run_times": {"this_property": ["Our DFT code, r²SCAN single point with Bader charges (18 atoms, 192 k-points): 57 s on 16 vCPUs (Intel Xeon)."]}}